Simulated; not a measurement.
{"formula": "Sr2FeIr", "space_group": "R3m", "property": "relaxed structure and formation energy", "method": {"name": "r²SCAN+rVV10", "program": "our DFT code", "known_error": "On layered crystals in our tests, it missed measured formation enthalpies by 0.08 eV per atom and volumes by 1.9% on average. Its competing phases and elements may have used any of our builds. Put on one zero, their energies agreed within 0.13 meV per atom in nine of ten, but about one magnetic run in fifty ended in another state."}, "notes": ["A learned potential took the relaxation's first steps, and DFT finished it. No distortion of lower symmetry was looked for, except any that an order of spins or orbitals brings, so the crystal may be unstable against one.", "The values with spin–orbit coupling rest on a further run, with no atom moved and the spins started along c. All the others leave it out. In our tests on six compounds, our DFT code and VASP differed by 0.01 eV per atom on average in the coupling's effect on the formation energy.", "The hull is built from a list of measured and predicted phases of these elements, in the same method. Most of those were relaxed by a learned potential and then loosely by DFT, which in a few left the potential's cell as it was.", "In our tests the cohesive energies of 22 transition metals missed by 0.4 eV per atom on average, and a compound carries its elements' errors in proportion.", "The states at the Fermi level are averaged over about 0.1 eV.", "A label such as Sr1 counts that element's sites, in the structure's order.", "Our list of phases has no other structure of this formula, so none was compared.", "r²SCAN puts the magnetic metals Cr, Fe and Co too low in energy beside many of their compounds, so one that has been made can seem unstable, most of all where that element is among its competing phases. In our tests, the formation energies of CoSb, Co₂P, Zr₂Co, HfCo₂, FeGe, FeSi and Cr₃Si lay about 0.1 to 0.2 eV per atom above measured ones, but those of Pt's alloys with Cr or Fe (CrPt₃, FePt, FePt₃ and Fe₃Pt) lay about as far below.", "r²SCAN+rVV10 can give a metal moments that are too large, or that the real one lacks, and can choose the wrong order."], "caution": "Some of these results are doubtful; see the notes after them.", "structure": {"cell": {"a": 4.193, "c": 24.615}, "sites": [["Sr", "3a", 0, 0, 0], ["Sr", "3a", 0, 0, 0.1714], ["Fe", "3a", 0, 0, 0.4186], ["Ir", "3a", 0, 0, 0.7528]], "relaxed_in": "r²SCAN+rVV10", "before_relaxation": {"source": "a calculated one from the Alexandria database", "space_group": "R3m", "cell": {"a": 4.203, "c": 24.478}, "sites": [["Sr", "3a", 0, 0, 0], ["Sr", "3a", 0, 0, 0.1712], ["Fe", "3a", 0, 0, 0.4187], ["Ir", "3a", 0, 0, 0.7525]]}}, "values": {"formation_energy_eV_per_atom": -0.105, "energy_above_hull_meV_per_atom": 67, "cohesive_energy_eV_per_atom": 4.21, "band_gap_eV": 0.0, "states_at_fermi_level_per_eV_per_atom": 0.56, "unenhanced_sommerfeld_coefficient_mJ_per_K2_per_mol_of_atoms": 1.33, "density_g_per_cm3": 5.63, "volume_Å3_per_atom": 31.23, "magnetic_order": "antiferromagnetic", "kind_of_order_is_decided_in_this_method": true, "net_moment_μB_per_formula_unit": 0.0, "formation_energy_with_spin_orbit_eV_per_atom": -0.093, "band_gap_with_spin_orbit_eV": 0.0, "states_at_fermi_level_with_spin_orbit_per_eV_per_atom": 0.57, "dimensions_of_bonding": 2, "is_polar": true, "nearest_neighbours_Å": {"Fe–Ir": 2.42, "Sr–Fe": 3.2, "Sr–Ir": 3.2}, "neighbours": {"Sr1": "3 Fe at 3.20 Å and 3 Ir at 3.22 Å", "Sr2": "3 Ir at 3.20 Å and 3 Fe at 3.22 Å", "Fe": "3 Ir at 2.42 Å and 6 Sr (3 at 3.20 and 3 at 3.22 Å)", "Ir": "3 Fe at 2.42 Å and 6 Sr (3 at 3.20 and 3 at 3.22 Å)"}, "lowest_mixture_of_other_formulas": [{"formula": "Sr6Ir", "space_group": "Pnma", "share_of_atoms": 0.431, "formation_energy_eV_per_atom": -0.128, "structure_is_from": "Alexandria"}, {"formula": "Fe13Ir3", "space_group": "P4/mmm", "share_of_atoms": 0.308, "formation_energy_eV_per_atom": -0.127, "structure_is_by_analogy": true}, {"formula": "SrIr", "space_group": "P6_3/mmc", "share_of_atoms": 0.262, "formation_energy_eV_per_atom": -0.297, "structure_is_by_analogy": true}], "energy_above_that_mixture_meV_per_atom": 67}, "notes_on_the_results": {"notes": ["The strongest bonds, judged by their lengths, form layers, and the shortest contact between those is Sr–Sr at 4.66 Å.", "The formation energy is relative to fcc Sr (ferromagnetic in r²SCAN+rVV10, unlike the real metal; the moments lower that metal by about 8 meV per Sr atom), ferromagnetic bcc Fe and fcc Ir.", "A non-collinear magnetic order, of which none was calculated, is likely to be lower.", "In its magnetic order, a distortion strains the crystal by up to 2.9% and shifts atoms by up to 0.10 Å, which is averaged out in the structure that is given."]}, "run_times": {"relaxation_and_ground_state": ["The learned potential PET-OMat, first guess at the structure, which DFT may not use (4 atoms): 10 s on 4 vCPUs (AMD EPYC).", "Our DFT code, r²SCAN+rVV10 single point, 8 runs: from 6 s (4 atoms, 338 k-points, light settings) to 27 s (4 atoms, 512 k-points, spin-polarised, light settings) on 4 vCPUs (Intel Xeon), summing to 2.0 min.", "Our DFT code, r²SCAN+rVV10 single point, 7 runs (spin-polarised, light settings): from 15 s (8 atoms, 196 k-points) to 2.4 min (16 atoms, 400 k-points) on 16 vCPUs, summing to 5.8 min.", "Our DFT code, r²SCAN+rVV10 relaxation, 6 runs (spin-polarised): from 12 s (4 atoms, 392 k-points, 5 steps) to 1.9 min (16 atoms, 192 k-points, 4 steps) on 16 vCPUs, summing to 6.0 min.", "Our DFT code, r²SCAN+rVV10 single point with band energies (16 atoms, 192 k-points, bands at 157 k-points, spin-polarised): 2.8 min on 16 vCPUs (AMD EPYC).", "Our DFT code, r²SCAN+rVV10 single point with density of states (16 atoms, 48 k-points, 384-point k-mesh for the density of states, spin-polarised): 66 s on 16 vCPUs (AMD EPYC).", "Our DFT code, r²SCAN+rVV10+SOC single point with density of states (16 atoms, 48 k-points, 384-point k-mesh for the density of states): 5.0 min on 16 vCPUs (AMD EPYC).", "Together these used 5.6 vCPU-hours."]}}